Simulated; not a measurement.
{"formula": "FePd8In2", "space_group": "Immm", "property": "magnetic ground state among collinear orders", "method": {"name": "r²SCAN", "program": "dft", "known_error": "On metals of V to Ni other than oxides and halides in our tests, it told rightly whether a magnet has a net moment or is an antiferromagnet in 82 of 96, made strong magnets' net moments 14% too large on average, and gave moments to 13 of 22 that have no magnetic order. Its competing phases and elements may have used any of our builds. Put on one zero, their energies agreed within 0.13 meV per atom in nine of ten, but about one magnetic run in fifty ended in another state."}, "notes": ["The moments are spins alone, and a site's is that within a sphere whose radius is about 0.4 of its atom's shortest bond.", "A label such as Pd1 counts that element's sites, in the structure's order.", "r²SCAN puts the magnetic metals Cr, Fe and Co too low in energy beside many of their compounds, so one that has been made can seem unstable, most of all where that element is among its competing phases.", "Plain r²SCAN's moments in the antiferromagnetic metals that we tested were about right where the measured ones are large, but 1 to 2 μB too high where those are about 2 μB or less. Plain r²SCAN also gives moments, small or large, to many metals that have no magnetic order."], "caution": "Some of these results are doubtful; see the notes after them.", "structure": {"cell": {"a": 3.99, "b": 7.593, "c": 11.86}, "sites": [["Fe", "2a", 0, 0, 0], ["Pd", "4h", 0, 0.2526, 0.5], ["Pd", "4j", 0.5, 0, 0.1631], ["Pd", "8l", 0, 0.2497, 0.1625], ["In", "4i", 0, 0, 0.3376]], "relaxed_in": "r²SCAN", "starting_structure": "a calculated one from the Alexandria database"}, "values": {"magnetic_order": "antiferromagnetic", "kind_of_order_is_decided_in_this_method": false, "net_moment_μB_per_formula_unit": 0.0, "site_moments_μB": {"Fe": [3.59, -3.59], "Pd1": [0.11, -0.11], "Pd2": [0.12, -0.12], "Pd3": [0.05, -0.05]}, "list_of_orders": [{"order": "the ground state's order (spins opposed in none of the Fe–Fe pairs at 3.99 Å and all at 7.32 Å)", "energy_meV_per_magnetic_atom": -2.1}, {"order": "spins opposed in none of the Fe–Fe pairs at 3.99 Å and half at 7.32 Å", "energy_meV_per_magnetic_atom": -1.3}, {"order": "parallel spins", "energy_meV_per_magnetic_atom": 0}, {"order": "spins opposed in half of the Fe–Fe pairs at 3.99 Å and 3/4 at 7.32 Å", "energy_meV_per_magnetic_atom": 22}, {"order": "spins opposed in all of the Fe–Fe pairs at 3.99 Å and half at 7.32 Å", "energy_meV_per_magnetic_atom": 63}]}, "ground_state": {"method": "r²SCAN", "program": "dft", "energy_above_hull_meV_per_atom": 91}, "notes_on_the_results": {"notes": ["By their coarse meshes of k-points, the list's energies can be several meV off.", "The magnetic order is undecided, since the lowest states are too close to rank with confidence. One of them has a net moment of 4.3 μB per formula unit, and the values are for another. Spins are parallel out to 3.99 Å, and opposed in all of the Fe–Fe pairs at 7.32 Å and in none at 7.59 Å. The spins form alternating (001) layers, 5.9 Å apart.", "This is the lowest state found from six collinear starts. The list's distances and energies, per Fe, are from rougher runs with fewer k-points, on the structure relaxed from parallel spins. With the full k-points, and relaxed only where that promised a gain, this state lies 0.9 meV per Fe below parallel spins. Relaxing this order promised next to no gain, so its structure is the one to which the parallel start relaxed. The list leaves out the state without moments, which lies at +2447."]}}